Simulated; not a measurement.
{"formula": "CaMgPd2", "space_group": "P4/mmm", "property": "optical response and colour of a metal", "method": {"name": "r²SCAN", "program": "dft", "known_error": "In our tests on 21 metals, its reflectance near 633 nm missed the measured one by 4 percentage points in the median, but by 19 to 28 in copper, TiN and AuAl₂, and in an earlier test by 38 in VN."}, "notes": ["The spectrum is that of independent particles, without local fields or spin–orbit coupling. The free electrons' damping isn't calculated, but taken as 0.1 eV. The transitions between bands are smeared by 0.1 eV, and their lifetimes, which would smooth peaks and dips, are left out.", "A reflectance is a flat surface's at normal incidence, and the colour is that of its mirror reflection in daylight. They and ε are means over polarisations. The film is free-standing and has that mean ε, and the sunlight is AM1.5G. The sphere is far smaller than the wavelength, and a value for a range is a mean over photon energy.", "The lowest plasmon is taken as the first energy at which ε₁ rises through zero with an ε₂ under 2, or under 5 if that zero is sharp. The strongest peak of energy loss can lie far higher. Over 8 eV ε₁ often grazes zero, so the plasmon can be many eV wide, and another zero could have counted. Its energy hasn't been tested against measurement."], "structure": {"cell": {"a": 4.699, "c": 3.346}, "sites": [["Ca", "1a", 0, 0, 0], ["Mg", "1c", 0.5, 0.5, 0], ["Pd", "2e", 0, 0.5, 0.5]], "relaxed_in": "r²SCAN", "starting_structure": "a calculated one from the Alexandria database"}, "values": {"unscreened_plasma_energy_of_free_electrons_eV": 5.43, "least_unscreened_plasma_energy_over_polarisations_eV": 4.0, "polarisation_of_plasmon_and_onset": "across c", "lowest_plasmon_eV": 10.31, "interband_onset_eV": null, "reflectance_percent": {"450 nm": 51, "550 nm": 63, "633 nm": 70, "650 nm": 71}, "permittivity_at_633_nm": {"ε1": -10, "ε2": 9.1}, "interband_ε2": {"0.5 eV": 63, "0.75 eV": 70, "1 eV": 45, "1.25 eV": 19, "1.5 eV": 11, "2 eV": 8.3, "3 eV": 6.3, "5 eV": 3.7}, "plasmonic_quality_−ε1/ε2_at_633_nm": 1.1, "colour_CIELAB": {"L*": 84, "a*": 1, "b*": 11, "C*": 11}, "sunlight_absorbed_by_an_opaque_piece_percent": 28, "daylight_through_a_10_nm_film_percent": 43, "width_of_hyperbolic_range_eV": 0.11, "absorption_of_a_small_sphere_in_water_um2_per_um3": {"400 to 700 nm": 33, "700 to 1350 nm": 3.4}, "mean_interband_ε2_from_800_to_2500_nm": 41}, "ground_state": {"method": "r²SCAN", "program": "dft", "energy_above_hull_meV_per_atom": 65, "magnetic_order": "none"}, "notes_on_the_results": {"notes": ["The free electrons' plasma energy is 5.43 eV (6.0 across c and 4.0 along c). The plasmon is given for light polarised across c, where the crystal conducts best. That polarisation's ε₁ first rises through zero at 4.80 eV, but with an ε₂ of 3.9 that is too damped to count as a plasmon. With such a loss a zero counts only if its width is under a fifth of its energy, and this one's width is 4.62 eV. The lowest zero that is sharp, or has little loss, is the plasmon at 10.31 eV.", "Up to 8 eV, the mean ε₂ of the transitions between bands has a local peak of 70 at 0.7 eV. For light polarised across c, the ε₂ of the transitions between bands is already over 1 at 0.3 eV, the lowest energy that is looked at, so no onset is given. A clear window, in which it stays under 1 just above the plasmon, is looked for only where the plasmon lies under 5 eV.", "At 633 nm, depending on the polarisation, it reflects 71% across c and 69% along c, a contrast of 2 points.", "Between 0.5 and 5 eV, a small sphere of it in water absorbs with its most prominent peak at 4.59 eV, where its cross-section for each volume is 87 μm² per μm³ and ε is −1.7 + 3.5i for the polarisation that absorbs most. The sphere's plasmon needs ε₁ near −3.5 and a small ε₂.", "From 0.49 eV to 0.60 eV the crystal is hyperbolic: ε₁ is negative for one polarisation and positive for another, and in both larger in size than ε₂. The loss matters least at 0.56 eV, where ε is −111 + 95i across c and 57 + 48i along c. Its lower end is set by the positive ε₁, and just beyond it ε is 28 + 30i along c. Its upper end is set by the positive ε₁, and just beyond it ε is 65 + 68i along c."]}, "run_times": {"this_property": ["r²SCAN single point with independent-particle optics (4 atoms, 784 k-points, 392-point k-mesh for the optics, 68 bands, k·p interpolation between the k-points): 43 s on 4 vCPUs (Intel Xeon)."]}}